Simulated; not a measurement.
{"film": "amorphous In–Ga–Zn oxide (In:Ga:Zn = 10:1:1)", "defect": "an oxygen vacancy", "method": "Plane-wave PAW DFT in VASP 6.6.1, with the potentials In_d, Ga_d_GW, Zn, O and H, at 450 eV, in a periodic amorphous cell of about 72 metal atoms, made self-consistent at the one k-point (¼, ¼, ¼). Each run begins with a rough one in PBEsol, which in a charged cell gives a BRMIX warning, as it starts from neutral atoms. Every run is a single point at a structure that r²SCAN relaxed in our DFT code, in a cell that a learned potential had quenched. A defect's structure is a minimum from a search about one site. It needn't be the lowest there, nor its charge the stable one. The cell has one defect for about 100 O, and a uniform background cancels any charge. Its O are matched to the perfect film's by the least movement, which also names any vacant site, and a distance from the defect is from the nearest of that site and its H. r²SCAN and LAK are meta-GGAs, and HSE06 is a screened hybrid. A quadrupole coupling, as NMR sees it, is C_Q = eQV_zz/h, where V_zz is the largest principal value in size of the electric field gradient at the nucleus, with the atoms at rest and no spin. η is that tensor's asymmetry, from 0 to 1, and near 1 the sign of C_Q means little. Q is 2.85783 for ²H, −25.58 for ¹⁷O, 772 for ¹¹⁵In, 107 for ⁷¹Ga and 122 for ⁶⁷Zn, in mb (Pyykkö, Mol. Phys. 116, 1328, 2018), the last good to 8%. The cores are frozen, so their polarisation is left out. The atoms described are any H, any hydroxyl's O, the nearest metal to any H on metal and, where electrons are trapped, the nearby metal or pair of metals whose spheres gain most s electrons in r²SCAN. Beside an H, those must also match the metals that hold the electrons in our DFT code. If that leaves no O or no metal, the most changed one is added, which is that within 4 Å whose 1s level the defect moves most, up or down. In, Ga and Zn count as bonded to O within 2.65, 2.35 and 2.5 Å, and to H within 2.45, 2.2 and 2.25, and H to O within 1.3.", "film's_making": "The film is modelled by 7 cubic, periodic and stoichiometric cells of 177 atoms, with no surface and no hydrogen of their own. A learned potential cooled each from a melt, at 30 K/ps from 1,900 to 700 K, at no pressure. Most compositions were cooled more slowly, but those like this one then tend to crystallise. 1 more of this film's cells was dropped for beginning to crystallise. r²SCAN relaxed the cells to zero pressure, though a cube keeps a shear stress of about 1 GPa, and aged them: it put a vacancy (neutral, and +2) or a proton at each O, or a hydride beside each metal atom, relaxed, undid that and relaxed again, and kept any form that was over 0.04 eV lower with no O–O or metal–metal bond. A wider search can still find lower ones. A sputtered or ALD film isn't made so, and its structure may differ.", "known_errors": "Against PySCF's r²SCAN with all electrons in 11 small molecules, the gradients at In, Ga and Zn were on average 10 to 12% too small with the usual potentials, and 2 to 4% with semicore ones, which free the next s and p shells. With either they were about 4% too small at O, and 3% too large at H. In four cells of amorphous InGaZnO₄, semicore potentials raised In's by 10%, Ga's by 9% and Zn's by 4%. No value here is corrected for that. In five defects' cells with the usual potentials, a cutoff of 600 eV or four k-points moved an element's in r²SCAN by under 1% on average. No larger cell was tried, and no second code has repeated a film.", "lab_check": "Against seven measured couplings of Zn, Ga and O in crystalline oxides and hydroxides, r²SCAN's median miss was 20%, which misses our bar of 15%, LAK's 20% and HSE06's 18%. r²SCAN's were 20 to 26% too small at three Ga, 43% at the one Zn, and up to 17% too large at three O. With semicore potentials, which we tried afterwards, its median miss was 18%. We found none at In or H, or in a film.", "series": "Quadrupole couplings: oxygen vacancies in amorphous In–Ga–Zn oxide (In:Ga:Zn = 10:1:1)", "cell": {"name": "cell 7, site 153", "atoms_with_no_defect": "In60 Ga6 Zn6 O105", "side_Å": 13.43, "film's_density_g/cm³": 6.57}, "charge": "+2", "metals_about_the_vacant_site_in_the_perfect_film": "In2Zn", "atoms_within_4_Å_of_the_defect_or_described_below,_by_their_numbers_in_this_cell,_xyz_in_Å": "the vacant site: 0.00 0.00 0.00; O 100: 1.48 -0.25 -1.13; Zn 69: 1.78 1.34 -0.09; In 26: -0.35 -0.66 -2.15; O 171: -2.20 -0.22 -1.40; In 29: -1.12 -1.33 2.30; O 170: 2.35 0.61 1.69; Ga 64: 2.13 -1.99 -0.81; O 115: 0.90 2.89 -0.94; O 101: -2.15 2.35 0.11; O 106: 0.53 -2.58 -1.96; O 86: -0.68 1.39 -3.04; O 93: -0.43 0.43 3.36; O 110: -1.20 -3.01 1.11; In 19: -0.51 3.49 0.60; In 36: -2.43 1.84 -1.90; O 95: 1.52 -3.33 0.42; O 76: 0.90 -2.11 2.97; O 155: -2.98 -0.44 2.39; O 175: 0.70 3.17 2.31", "about_this_form": ["The perfect film here is a lower form of the cell, to which the search for this defect led."], "nuclei": [{"nucleus": "¹⁷O of atom 100", "is": "the most changed O within 4 Å", "neighbours_(and_how_many_O_each_metal_has)": "Ga at 1.88 Å (5 O), Zn at 1.93 Å (4 O), In at 2.13 Å (5 O)", "from_the_defect_Å": 1.88, "in_the_perfect_film": "Ga at 1.91 Å (5 O), Zn at 2.05 Å (5 O), In at 2.31 Å (6 O), In at 2.57 Å (6 O)", "moved_from_there_Å": 0.87, "in_the_perfect_film_in_r²SCAN": {"C_Q_MHz": -2.66, "η": 0.57}, "C_Q_MHz": {"r²SCAN": 3.66, "LAK": 3.21, "HSE06": 3.97}, "η": {"r²SCAN": 0.47, "LAK": 0.56, "HSE06": 0.44}}, {"nucleus": "⁶⁷Zn of atom 69", "is": "the most changed metal within 4 Å", "neighbours": "O at 1.93, 1.97, 2.01 and 2.02 Å; nearest metal In at 3.07 Å", "from_the_defect_Å": 2.23, "in_the_perfect_film": "O at 2.00, 2.05, 2.05, 2.09 and 2.14 Å; nearest metal In at 3.09 Å", "moved_from_there_Å": 0.25, "in_the_perfect_film_in_r²SCAN": {"C_Q_MHz": 12.6, "η": 0.92}, "C_Q_MHz": {"r²SCAN": 27.1, "LAK": 27.7, "HSE06": 27.3}, "η": {"r²SCAN": 0.23, "LAK": 0.23, "HSE06": 0.25}}], "other_atoms_within_4_Å": {"columns": "the atom (and its neighbours), its distance from the defect in Å, C_Q in MHz in the perfect film in r²SCAN, the same here in r²SCAN, LAK and HSE06, and η here in r²SCAN", "rows": ["In 26 (5 O, was 6 O) 2.28 242 -222 -217 -237 0.74", "O 171 (In3) 2.62 4.76 -4.83 -4.53 -5.08 0.72", "In 29 (5 O) 2.88 222 379 372 400 0.45", "O 170 (In3Zn) 2.96 1.70 -1.67 -1.56 -1.70 0.84", "Ga 64 (5 O) 3.02 14.5 -9.6 -9.7 -10.1 0.25", "O 115 (In3Zn) 3.17 -3.49 -3.35 -3.21 -3.53 0.29", "O 101 (In2Zn) 3.19 5.77 5.59 5.08 5.87 0.45", "O 106 (In3Ga) 3.28 2.99 2.57 2.34 2.71 0.57", "O 86 (In4) 3.41 0.72 0.89 0.90 0.90 0.74", "O 93 (In4) 3.41 -2.30 2.99 2.72 3.14 0.60", "O 110 (In4) 3.42 -2.35 -3.92 -3.64 -4.14 0.35", "In 19 (5 O) 3.58 -152 -167 -165 -176 0.54", "In 36 (5 O) 3.59 -225 -156 -154 -164 0.38", "O 95 (In3Ga) 3.68 2.79 2.91 2.71 3.13 0.61", "O 76 (In4) 3.76 1.43 2.20 1.97 2.43 0.72", "O 155 (In3Zn) 3.84 2.60 3.35 3.10 3.53 0.23", "O 175 (In3) 3.99 4.50 4.14 3.71 4.44 0.81"]}, "run_times": ["r²SCAN ground state, with core levels and field gradients, in VASP, 2 runs (176 to 177 atoms): 786 to 838 s each on 16 vCPUs (AMD EPYC).", "LAK ground state, with core levels and field gradients, in VASP (176 atoms): 774 s on 16 vCPUs (Intel Xeon).", "HSE06 ground state, with core levels and field gradients, in VASP (176 atoms): 2,802 s on 16 vCPUs (AMD EPYC)."]}